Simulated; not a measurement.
{"formula": "C16H13BrN4O4S", "space_group": "P-1", "property": "Bader charges", "method": {"name": "r²SCAN+rVV10, with Bader's analysis of the density", "program": "our DFT code", "known_error": "In our tests on over 100 crystals, our DFT code's and VASP's mean charges of an element differed by 0.01 e in the median, and by about 0.3 e at most, in perchlorates, where our DFT code's match a calculation with all the electrons."}, "notes": ["Sites are numbered by element in the order of the structure's list, and are given only where an element's atoms differ by 0.05 e or more.", "A Bader charge is not an oxidation state: in a salt it's usually smaller, and in an alloy it also counts how the atoms share the space.", "Our own script averages the atoms' charges, and gives any maximum of the density on a bond between two like atoms of a non-metal or metalloid to those atoms."], "caution": "The crystal's structure or ground state is in some doubt; see the notes after the results.", "structure": {"cell": {"a": 7.945, "b": 8.944, "c": 12.615, "alpha": 87, "beta": 71.46, "gamma": 74.21}, "sites": [["C", "2i", 0.0793, 0.4817, 0.2573], ["C", "2i", 0.1102, 0.4569, 0.1439], ["C", "2i", 0.1146, 0.6073, 0.296], ["C", "2i", 0.1745, 0.563, 0.0689], ["C", "2i", 0.1792, 0.7159, 0.2211], ["C", "2i", 0.2077, 0.6938, 0.1056], ["C", "2i", 0.2201, 0.8456, 0.264], ["C", "2i", 0.2349, 0.9741, 0.5061], ["C", "2i", 0.2612, 0.0763, 0.6734], ["C", "2i", 0.2796, 0.0904, 0.5595], ["C", "2i", 0.3013, 0.1831, 0.7302], ["C", "2i", 0.2941, 0.961, 0.1847], ["C", "2i", 0.342, 0.2134, 0.5016], ["C", "2i", 0.3644, 0.3027, 0.6704], ["C", "2i", 0.3559, 0.7541, 0.9084], ["C", "2i", 0.3854, 0.3195, 0.5569], ["H", "2i", 0.0846, 0.3566, 0.1138], ["H", "2i", 0.0935, 0.6248, 0.3839], ["H", "2i", 0.2004, 0.5427, 0.9807], ["H", "2i", 0.1933, 0.8801, 0.5574], ["H", "2i", 0.2109, 0.9825, 0.7184], ["H", "2i", 0.2543, 0.0743, 0.2273], ["H", "2i", 0.282, 0.1754, 0.8189], ["H", "2i", 0.2542, 0.7421, 0.8706], ["H", "2i", 0.3576, 0.2238, 0.4133], ["H", "2i", 0.4181, 0.8443, 0.8662], ["H", "2i", 0.4348, 0.4136, 0.5128], ["H", "2i", 0.4441, 0.9216, 0.1486], ["H", "2i", 0.4621, 0.6444, 0.8991], ["O", "2i", 0.0094, 0.039, 0.1154], ["O", "2i", 0.3038, 0.0683, 0.9846], ["O", "2i", 0.3969, 0.393, 0.8284], ["O", "2i", 0.4667, 0.5195, 0.6767], ["N", "2i", 0.1973, 0.8545, 0.3703], ["N", "2i", 0.245, 0.9775, 0.4022], ["N", "2i", 0.2731, 0.7985, 0.0274], ["N", "2i", 0.4122, 0.4128, 0.7288], ["S", "2i", 0.207, 0.983, 0.0712], ["Br", "2i", 0.0138, 0.6601, 0.6379]], "relaxed_in": "r²SCAN+rVV10", "starting_structure": "a measured one from the Crystallography Open Database"}, "values": {"mean_charges_e": {"C": 0.13, "H": 0.1, "O": -0.94, "N": -0.67, "S": 3.15, "Br": -0.09}, "charges_of_unlike_sites_e": {"C1": -0.11, "C2": 0.01, "C3": 0.04, "C4": 0.0, "C5": 0.02, "C6": 0.4, "C7": 0.68, "C8": 0.69, "C9": -0.02, "C10": 0.0, "C11": 0.01, "C12": -0.19, "C13": 0.0, "C14": 0.23, "C15": 0.33, "C16": 0.01, "H1": 0.09, "H2": 0.12, "H3": 0.11, "H4": 0.07, "H5": 0.1, "H6": 0.13, "H7": 0.14, "H8": 0.06, "H9": 0.1, "H10": 0.07, "H11": 0.12, "H12": 0.15, "H13": 0.07, "O1": -1.38, "O2": -1.38, "O3": -0.51, "O4": -0.49, "N1": -0.8, "N2": -0.82, "N3": -1.42, "N4": 0.35}, "mean_basin_volumes_Å3": {"C": 9.9, "H": 6.2, "O": 17.5, "N": 11.7, "S": 5.5, "Br": 36.2}}, "ground_state": {"method": "r²SCAN+rVV10", "program": "our DFT code", "energy_above_hull_meV_per_atom": 392, "magnetic_order": "none"}, "notes_on_the_results": {"notes": ["The basins leave out 3% of the cell, where the density is under 0.001 electrons per bohr³.", "The remaining notes are on the crystal's structure and ground state.", "Its volume ends 6% smaller than in the measured structure from which it began. The calculation leaves out thermal and zero-point expansion.", "In our tests on crystals of molecules, so narrow a gap in r²SCAN+rVV10 was typically 25 to 40% narrower than HSE06's, which may itself be too narrow."]}, "run_times": {"this_property": ["Our DFT code, r²SCAN+rVV10 single point with Bader charges (78 atoms, 60 k-points): 95 s on 16 vCPUs (Intel Xeon)."]}}